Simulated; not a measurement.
{"formula": "TaPtGa", "space_group": "F-43m", "property": "point defect", "of": {"defect": "Sn on Ga's site"}, "method": {"name": "HSE06 supercell at one k-point, with the atoms held where r²SCAN left them after a search in PBEsol, and corrected for its size", "program": "VASP 6.6.1, with our DFT code for the band gap and the permittivities, and pydefect 0.10.1 for the correction"}, "notes": ["Charges from +1 to −1 were calculated, in a supercell of 48 atoms whose images lie 10.4 Å apart. There, at one mean-value k-point, away from Γ, VASP relaxed ten defect structures with PBEsol, and then, with r²SCAN, the best at each charge that the defect held. A relaxation stops, often at its first step in the second functional, once it is predicted to gain under 4 meV more in the first or 8 meV in the second, and that gain is counted. One that runs out of steps may have up to 50 meV left. The size correction (after Kumagai and Oba) uses a static permittivity of 24.", "Only the nearest neighbours are listed, so longer bonds may be left out.", "A shallow level's depth isn't the hybrid's own, since the model takes its mass and permittivity from the study in r²SCAN.", "The remaining notes are on the crystal's structure and ground state.", "In an intermetallic compound, boride, carbide or silicide of a transition metal, the gap in r²SCAN can be too wide as well as too narrow.", "With spin–orbit coupling a gap in r²SCAN is usually too narrow, so it needn't be nearer the real one than the gap without."], "caution": "Some of these results are doubtful; see the notes after them.", "structure": {"cell": {"a": 6.018}, "sites": [["Ta", "4a", 0, 0, 0], ["Pt", "4c", 0.25, 0.25, 0.25], ["Ga", "4b", 0.5, 0.5, 0.5]], "relaxed_in": "r²SCAN", "starting_structure": "a calculated one from the Open Quantum Materials Database"}, "values": {"host_band_gap_eV": 1.63, "stable_charges": [1, 0], "further_charges_may_be_stable": true, "transition_levels": [{"charges": "+1/0", "above_valence_band_eV": 1.63, "below_conduction_band_eV": 0.0, "kind": "shallow donor"}]}, "ground_state": {"method": "r²SCAN", "program": "our DFT code", "energy_above_hull_meV_per_atom": 0, "magnetic_order": "none"}, "notes_on_the_results": {"notes": ["VASP then ran HSE06 on two of the defect's structures and on the perfect cell, with the atoms held. Those are the states that were stable in r²SCAN or might become so, and the hybrid hasn't tested any other charge. The valence-band top is the perfect cell's highest level, moved by r²SCAN's step from its k-point to the true top, and the gap of 1.6 eV is HSE06's by our DFT code. These values leave out spin–orbit coupling, which narrows the ground state's gap by 0.16 eV.", "As the Fermi level rises through the gap, the defect's charge goes from +1 to 0. (+1/0) is shallow: no deeper state of its electron was found, and a hydrogen-like model with a calculated band mass of 0.24 free-electron masses binds it by under 0.01 eV. No negative state was found to be stable in the gap.", "Counting from the valence-band top, the study from r²SCAN's energies, in the same gap, has (+1/0) shallow, under 0.01 eV from the conduction-band bottom by a hydrogen-like model.", "At a charge of +1, it has 4 Pt at 2.65 Å and 6 Ta at 3.05 Å, where Ga had 4 Pt at 2.61 Å and 6 Ta at 3.01 Å.", "In HSE06 some of the charge is in a band at a charge of 0, so that state is left out.", "This method can miss carriers that trap themselves on low-spin Co in its oxides, so it may miss one on Pt here, and a shallow level may in truth be deep. At a charge of −1 the extra electrons spread widely from each of the search's usual starting structures that settled in PBEsol, whose conduction band lies too low. So four distorted starting structures were relaxed again at a k-point where that band lies 0.51 eV higher. None gave a settled structure with those electrons localised in the gap. A DX centre isn't ruled out.", "These further numbers aren't settled. A state at a charge of 0 isn't counted, since some of the charge is in a band. If it is counted, then by HSE06's own states, at +1 and 0, (+1/0) lies 0.10 eV inside the conduction band. The energy of so spread an electron depends on the cell. At its one k-point, the perfect crystal's lowest empty level lies 0.37 eV above the conduction-band bottom, and the electron gains up to 0.15 eV by exchange with itself."], "on_the_method": {"known_error": "Twenty donors' levels were 0.13 eV from measured ones on average, but the eight deeper than 0.1 eV were 0.3 off and the worst 1.2."}}, "run_times": {"this_property": ["Our DFT code, r²SCAN single point (3 atoms, 6×6×6 k-mesh): 5 s on 4 vCPUs (Intel Xeon).", "Our DFT code, HSE06 single point with band energies (3 atoms, 7×7×7 k-mesh, bands at 3 k-points): 15 s on 16 vCPUs (AMD EPYC).", "Our DFT code, r²SCAN single point with band energies (3 atoms, 7×7×7 k-mesh, bands at 4 k-points): 6 s on 4 vCPUs (Intel Xeon).", "Our DFT code, r²SCAN DFPT Γ-point phonons, permittivity and Born charges with their ground state (3 atoms, 432 k-points, 1,024-point k-mesh for the density and further k-points of its own for the field's response): 24 s on 4 vCPUs (AMD EPYC).", "pydefect, finite-size charge corrections, 10 runs: 2 to 3 s each on 4 vCPUs, summing to 25 s.", "Its runs, timed or not, include those on the perfect crystal, and the semilocal search for the defect's structures."]}}